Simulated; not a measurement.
{"formula": "LiPbBiF8", "space_group": "I-4", "property": "Bader charges", "method": {"name": "r²SCAN, with Bader's analysis of the density", "program": "our DFT code", "known_error": "In our tests on over 100 crystals, our DFT code's and VASP's mean charges of an element differed by 0.01 e in the median, and by about 0.3 e at most, in perchlorates, where our DFT code's match a calculation with all the electrons."}, "notes": ["Sites are numbered by element in the order of the structure's list, and are given only where an element's atoms differ by 0.05 e or more.", "A Bader charge is not an oxidation state: in a salt it's usually smaller, and in an alloy it also counts how the atoms share the space.", "Our own script averages the atoms' charges, and gives any maximum of the density on a bond between two like atoms of a non-metal or metalloid to those atoms.", "The values leave out spin–orbit coupling.", "The remaining notes are on the crystal's structure and ground state.", "The gap of a halide in r²SCAN is typically 25 to 35% too narrow, by our tests."], "values": {"mean_charges_e": {"Li": 0.92, "Pb": 2.52, "Bi": 2.31, "F": -0.72}, "charges_of_unlike_sites_e": {"F1": -0.76, "F2": -0.68}, "mean_basin_volumes_Å3": {"Li": 3.2, "Pb": 11.9, "Bi": 15.9, "F": 14.6}}, "structure": {"cell": {"a": 5.313, "c": 10.589}, "sites": [["Li", "2a", 0, 0, 0], ["Pb", "2c", 0, 0.5, 0.25], ["Bi", "2b", 0, 0, 0.5], ["F", "8g", 0.1453, 0.2882, 0.0781], ["F", "8g", 0.1856, 0.8053, 0.6788]], "relaxed_in": "r²SCAN", "starting_structure": "a calculated one, made by putting other elements into a structure from the Materials Project or the Crystallography Open Database and relaxing it with the learned potential PET-OMat"}, "ground_state": {"method": "r²SCAN", "program": "our DFT code", "energy_above_hull_meV_per_atom": 23, "magnetic_order": "none"}, "run_times": {"this_property": ["Our DFT code, r²SCAN single point with Bader charges (11 atoms, 245 k-points): 10 s on 4 vCPUs (AMD EPYC)."]}}